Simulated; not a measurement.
{"formula": "C16H19NO3", "space_group": "P-1", "property": "Bader charges", "method": {"name": "r²SCAN+rVV10, with Bader's analysis of the density", "program": "our DFT code", "known_error": "In our tests on over 100 crystals, our DFT code's and VASP's mean charges of an element differed by 0.01 e in the median, and by about 0.3 e at most, in perchlorates, where our DFT code's match a calculation with all the electrons."}, "notes": ["Sites are numbered by element in the order of the structure's list, and are given only where an element's atoms differ by 0.05 e or more.", "A Bader charge is not an oxidation state: in a salt it's usually smaller, and in an alloy it also counts how the atoms share the space.", "Our own script averages the atoms' charges, and gives any maximum of the density on a bond between two like atoms of a non-metal or metalloid to those atoms.", "The remaining notes are on the crystal's structure and ground state.", "In a crystal of molecules, the gap in r²SCAN+rVV10 was typically 35 to 45% narrower than by G₀W₀ in our tests."], "values": {"mean_charges_e": {"C": 0.15, "H": 0.08, "O": -1.06, "N": -0.61}, "charges_of_unlike_sites_e": {"C1": -0.03, "C2": -0.04, "C3": -0.04, "C4": -0.04, "C5": -0.01, "C6": 0.42, "C7": 0.02, "C8": -0.1, "C9": -0.02, "C10": 0.3, "C11": 0.0, "C12": -0.1, "C13": 1.65, "C14": 0.33, "C15": 0.03, "C16": 0.0, "H1": 0.06, "H2": 0.03, "H3": 0.04, "H4": 0.05, "H5": 0.04, "H6": 0.01, "H7": 0.06, "H8": 0.08, "H9": 0.0, "H10": 0.01, "H11": 0.11, "H12": 0.04, "H13": 0.1, "H14": 0.0, "H15": 0.1, "H16": 0.04, "H17": 0.03, "H18": 0.6, "H19": 0.02, "O1": -1.15, "O2": -0.8, "O3": -1.23}, "mean_basin_volumes_Å3": {"C": 9.4, "H": 6.3, "O": 15.0, "N": 8.6}}, "structure": {"cell": {"a": 9.169, "b": 9.322, "c": 9.39, "alpha": 103.67, "beta": 116.3, "gamma": 99.12}, "sites": [["C", "2i", 0.0314, 0.1632, 0.1414], ["C", "2i", 0.0404, 0.2473, 0.04], ["C", "2i", 0.0938, 0.6958, 0.0409], ["C", "2i", 0.1099, 0.8626, 0.8374], ["C", "2i", 0.2011, 0.2139, 0.6279], ["C", "2i", 0.1965, 0.3431, 0.7563], ["C", "2i", 0.2205, 0.7072, 0.5698], ["C", "2i", 0.2184, 0.5772, 0.4357], ["C", "2i", 0.235, 0.7196, 0.019], ["C", "2i", 0.2415, 0.8016, 0.9145], ["C", "2i", 0.2938, 0.8491, 0.5379], ["C", "2i", 0.3518, 0.6294, 0.4181], ["C", "2i", 0.3736, 0.566, 0.7685], ["C", "2i", 0.3772, 0.7214, 0.741], ["C", "2i", 0.4445, 0.7948, 0.5401], ["C", "2i", 0.4692, 0.2145, 0.279], ["H", "2i", 0.0892, 0.6311, 0.1214], ["H", "2i", 0.0723, 0.3205, 0.7482], ["H", "2i", 0.1019, 0.6947, 0.5722], ["H", "2i", 0.1323, 0.1142, 0.2013], ["H", "2i", 0.1204, 0.9324, 0.7631], ["H", "2i", 0.1186, 0.2096, 0.4993], ["H", "2i", 0.1506, 0.2674, 0.0231], ["H", "2i", 0.1297, 0.4616, 0.3761], ["H", "2i", 0.1554, 0.1033, 0.638], ["H", "2i", 0.2068, 0.8555, 0.4156], ["H", "2i", 0.2965, 0.3634, 0.8847], ["H", "2i", 0.3305, 0.2282, 0.6502], ["H", "2i", 0.3389, 0.6746, 0.0815], ["H", "2i", 0.3351, 0.9592, 0.6386], ["H", "2i", 0.3948, 0.565, 0.3403], ["H", "2i", 0.3886, 0.2901, 0.2649], ["H", "2i", 0.3922, 0.1, 0.1831], ["H", "2i", 0.4153, 0.0394, 0.9079], ["H", "2i", 0.4698, 0.1338, 0.485], ["O", "2i", 0.2156, 0.4866, 0.7215], ["O", "2i", 0.4628, 0.1533, 0.9629], ["O", "2i", 0.4975, 0.5222, 0.8301], ["N", "2i", 0.3844, 0.8348, 0.8879]], "relaxed_in": "r²SCAN+rVV10", "starting_structure": "a measured one from the Crystallography Open Database"}, "ground_state": {"method": "r²SCAN+rVV10", "program": "our DFT code", "energy_above_hull_meV_per_atom": 234, "magnetic_order": "none"}, "notes_on_the_results": {"notes": ["The basins leave out 3% of the cell, where the density is under 0.001 electrons per bohr³."]}, "run_times": {"this_property": ["Our DFT code, r²SCAN+rVV10 single point with Bader charges (78 atoms, 4×4×4 k-mesh): 37 s on 16 vCPUs (AMD EPYC)."]}}